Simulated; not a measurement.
{"property": "capture of carriers at a defect's level", "host": "4H-SiC", "formula": "SiC", "space_group": "P6_3mc", "defect": "Be on a site of Si next to an interstitial F", "symbol": "Be_Si–F_i", "level": "(-2/-3)", "lies_on": "the quasi-cubic site of Si", "method": "Every value is calculated by DFT, and not measured, in our plane-wave PAW DFT code. Each is under its method's name: the screened hybrid HSE06; DD-r²SCAN, which is r²SCAN with a share of 1/ε∞ = 0.151 of unscreened exact exchange; the middle-range hybrid HISS; or plain r²SCAN, whose gap is too narrow. The cell has 160 sites, on r²SCAN's lattice, with a shifted 2×2×2 k-mesh and smooth cutoffs centred on 510 eV (HSE06 and HISS) and 570 eV (DD-r²SCAN and r²SCAN). Each charge's start came from a search of many sites, shapes and spins in r²SCAN and HSE06, on an earlier build. HSE06 relaxed those starts. To find two states that a downhill path joins, one charge's structure is then given the other charge and relaxed. Each method relaxed both states at those spins, and followed each along the line through the minima, with closed shells kept unpolarised. Lower electronic states were searched for at both minima's structures, and not at the other points. The points take a looser SCF tolerance than the default, which moved a test's energy by under 0.2 meV. Where the carrier leaves its orbital on the defect, the difference of the two curves is extended as a straight line. Levels have Kumagai and Oba's correction (Phys. Rev. B 89, 195205), and count from that method's own band edges. The ions beyond the cell are added, as a second vibration that a point charge displaces, to the relaxation energies, Huang–Rhys factors, light, barriers and cross-sections. Cross-sections follow Alkauskas, Yan and Van de Walle (Phys. Rev. B 90, 075202), on each method's anharmonic curves. All take HSE06's electron–phonon coupling with the bands within 26 meV of the edge, uncorrected for the cell's charge, and a point charge's Sommerfeld factor at HSE06's harmonic mean mass. That analysis is by our own code. There is no spin–orbit coupling, dispersion term, vibrational entropy or narrowing of the gap by vibrations.", "lab_check": {"result": "This kind missed most of the marks that were set before it was compared with measurements. Only its levels passed. The figures are HSE06's, mostly for Si, Ge and GaN, and no gate oxide or silicon nitride was checked.", "levels": "Passed in HSE06 and DD-r²SCAN, and missed in the other two. 55 of 57 were found, and missed by 0.13 eV on average (10% of the gap), and by up to 0.67. DD-r²SCAN's missed by 0.13, HISS's by 0.18 and r²SCAN's by 0.28. Differences within a host missed by 0.14 eV, which is 90% of their mean size, though those over 0.2 eV had the right sign in 93% of pairs. The only three in oxides (Ga₂O₃ and ZnO) were all about 0.4 eV too shallow (34 to 71% of their depth). HSE06's gaps of GaN and AlN are 8% too narrow, and the other hybrids' 5 to 16% too wide. Oxides' gaps may be further off.", "relaxation_energies": "Missed. 20 were too large by 0.17 eV on average (53% of the measured mean), as an offset and not a factor, and the other hybrids' were larger still. In GaN about 0.07 eV of that comes from how the measured ones are defined. Changes within a host were good to 28%, and those over 0.1 eV had the right sign in 96% of pairs. Ten phonon energies were 37% too low, largely as they leave out the ions beyond the cell.", "light": "Missed. All 16 energies were too low, by 0.45 eV on average (17%; DD-r²SCAN's missed by 12% and HISS's by 11%) and by up to 1.3 in ZnO, though changes over 0.2 eV within a host all had the right sign. Ten widths in GaN were within 11% on average, but their order was unreliable.", "cross_sections": "Missed badly. 30 of 44 got a value. The 16 that release under three times their relaxation energy were off by a median factor of 10, and by up to 10⁵. The other 14 were off by a median factor of about 6,000, and by up to 10¹⁰ or more, nearly all too low, as were all 7 at attractive centres.", "barriers": "Missed. The cross-sections' own had a value for only 11, which missed by 0.02 eV on average, or as much as their size. Of the 16 classical barriers on the curves, 8 were under 0.1 eV, and the rest were 0.12 to 2.3 eV. So a high barrier or a small cross-section here doesn't show that the real capture is slow."}, "known_error": "A random sample, of 69 levels of 25 defects, was repeated in HSE06 in a cell about twice as large, at one k-point. In gaps over 2 eV the levels moved by 0.3% of the gap on average, the relaxation energies by 1.5% of their mean and the barriers by 5% of theirs. In narrower gaps those were 1.3%, 7% and 27%, the last mostly in a few cases. Cross-sections typically moved under twofold, but at worst by over 10⁵ (in Ge). By the later, fuller set of those repeats, about one in nine distances between the minima, and one in seven Huang–Rhys factors, moved by 10% or more. Searching 26 crossings in all coordinates changed their barriers by about 20% of their mean, and lowered 5 by over 0.1 eV. In a small cell, VASP's HSE06 repeated 172 sums of the two relaxation energies to 0.3% of their mean in the wider gaps, and to 0.5% in the narrower. In one more it ended in another electronic state, and was 55% higher. A barrier that rests on an extended curve is rough. Searching 61 defects again, with three times the random moves, found a lower state at 7 of their 183 stable charges (4%).", "definitions": "Q is the mass-weighted distance along the straight line from the higher charge's minimum (x = 0) to the lower's (x = 1). A charge's relaxation energy is its energy at the other's structure above its own minimum. Its phonon energy is from the cell's curvature along Q about that minimum, and its Huang–Rhys factor counts the phonons in its relaxation. A barrier on the curves is the least classical energy at which the two states meet, with the carrier at its band's edge. Tunnelling or a crossing off the line can make a real activation energy far lower, and a repulsive centre's field adds to it. Marcus's is (released − λ)²/4λ, for the mean relaxation energy λ, where the two are within twofold. A capture is inverted if it releases more than the final charge's relaxation energy. Light's energies are vertical ones, between the level and that band's edge. They're given where they lie in the gap and both charges keep the carrier on the defect, and don't show that it glows. A width is at half height, for a Gaussian. It takes one vibration along the line for all those in the cell, and so is narrower than they would give wherever soft and stiff ones both take part. A cross-section is for direct capture by many phonons alone, into one final structure, and is the coefficient over √(3kT/m), with the density-of-states mass. It leaves out capture through excited or hydrogen-like states, other vibrations, Auger capture and light, so a real one can be far larger. The carrier is taken to be in its band, though many oxides trap holes by themselves. A host's atom between the sites, with an empty site beside it, has sometimes just swung aside by about 1 Å, with its bonds whole. A small v is a vacancy.", "notes_with_values_in_HSE06_unless_they_name_another_method": ["Some of these results are doubtful; see the notes after them."], "band_gap_eV": {"HSE06": 3.14, "DD-r²SCAN": 3.5, "HISS": 3.68, "r²SCAN": 2.61}, "level_above_valence_band_eV": {"HSE06": 1.81, "DD-r²SCAN": 2.0, "HISS": 2.22, "r²SCAN": 1.47}, "distance_between_the_minima_u½Å": {"HSE06": 1.73, "DD-r²SCAN": 1.74, "HISS": 1.84, "r²SCAN": 1.65}, "longest_move_of_an_atom_Å": {"HSE06": 0.34, "DD-r²SCAN": 0.35, "HISS": 0.36, "r²SCAN": 0.33}, "part_of_each_relaxation_energy_from_ions_beyond_the_cell_eV": 0.09, "states": [{"charge": -2, "net_spin_μB": 1, "structure_in_HSE06": "One Be lies 0.35 Å from a 4-fold site of Si, with 3 C at 1.81 to 1.82 Å. One F lies between the sites, with 3 Si at 1.84 to 1.95 Å and 6 C at 2.24 to 2.36 Å. Those two atoms are 2.68 Å apart.", "relaxation_energy_eV": {"HSE06": 0.71, "DD-r²SCAN": 0.76, "HISS": 0.94, "r²SCAN": 0.52}, "phonon_energy_meV": {"HSE06": 44, "DD-r²SCAN": 46, "HISS": 47, "r²SCAN": 43}, "Huang_Rhys_factor": {"HSE06": 15.0, "DD-r²SCAN": 15.0, "HISS": 19.0, "r²SCAN": 11.0}}, {"charge": -3, "net_spin_μB": 0, "structure_in_HSE06": "One Be lies on a 4-fold site of Si, with 4 C at 1.90 to 1.95 Å. One F lies between the sites, with 3 Si at 1.84 to 1.85 Å and 6 C at 2.25 to 2.29 Å. Those two atoms are 2.62 Å apart.", "relaxation_energy_eV": {"HSE06": 0.94, "DD-r²SCAN": 0.96, "HISS": 1.03, "r²SCAN": 0.87}, "phonon_energy_meV": {"HSE06": 62, "DD-r²SCAN": 62, "HISS": 62, "r²SCAN": 62}, "Huang_Rhys_factor": {"HSE06": 14.0, "DD-r²SCAN": 15.0, "HISS": 16.0, "r²SCAN": 13.0}}], "electron_capture": {"reaction": "Be_Si–F_i(-2) + e⁻ → Be_Si–F_i(-3)", "centre": "repulsive", "energy_released_eV": {"HSE06": 1.33, "DD-r²SCAN": 1.5, "HISS": 1.46, "r²SCAN": 1.13}, "barrier_on_the_curves_eV": {"HSE06": 0.05, "HISS": 0.06, "r²SCAN": 0.02}, "Marcus's_barrier_eV": {"HSE06": 0.08, "DD-r²SCAN": 0.12, "HISS": 0.06, "r²SCAN": 0.07}, "emitted_light_eV": {"HSE06": 0.39, "DD-r²SCAN": 0.54, "HISS": 0.43, "r²SCAN": 0.26}, "absorbed_light_that_frees_the_carrier_eV": {"HSE06": 2.03, "DD-r²SCAN": 2.26, "HISS": 2.41, "r²SCAN": 1.65}, "doubts_on_the_cross_section": "In r²SCAN the curves cross close to the minimum at which the coupling was taken, where a coupling that is linear in the move vanishes, so the cross-section may be off tenfold or more, mostly by being too small.", "direct_multiphonon_cross_section_at_300_K_cm²": {"HSE06": 1.3e-20, "DD-r²SCAN": 6.7e-21, "HISS": 1.1e-20, "r²SCAN": 1.5e-20}, "its_range_among_the_hybrids_in_decades": 0.3, "in_HSE06": {"coupling_eV_per_u½Å": 0.027, "coupling_taken_at": "Be_Si–F_i(-2)", "Sommerfeld_factor_at_300_K": 0.00034, "coefficient_at_300_K_cm³_per_s": 2.6e-13, "cross_section_cm²": {"150 K": 8.3e-22, "450 K": 5.3e-20}, "its_activation_energy_near_300_K_eV": 0.09}}, "hole_capture": {"reaction": "Be_Si–F_i(-3) + h⁺ → Be_Si–F_i(-2)", "centre": "attractive", "energy_released_eV": {"HSE06": 1.81, "DD-r²SCAN": 2.0, "HISS": 2.22, "r²SCAN": 1.47}, "barrier_rests_on_an_extended_curve_in": "HSE06, DD-r²SCAN and HISS", "barrier_on_the_curves_eV": {"r²SCAN": "not found, as the level stops moving"}, "Marcus's_barrier_eV": {"HSE06": 0.3, "DD-r²SCAN": 0.38, "HISS": 0.38, "r²SCAN": 0.22}, "emitted_light_eV": {"HSE06": 1.11, "DD-r²SCAN": 1.25, "HISS": 1.27, "r²SCAN": 0.96}, "its_width_at_0_K_eV": {"HISS": 0.47}, "absorbed_light_that_frees_the_carrier_eV": {"HSE06": 2.75, "DD-r²SCAN": 2.97, "HISS": 3.25, "r²SCAN": 2.35}, "doubts_on_the_cross_section": "An attractive centre often captures much faster through its hydrogen-like states.", "direct_multiphonon_cross_section_at_300_K_cm²": {"HSE06": 4.3e-16, "DD-r²SCAN": 9.3e-17, "HISS": 5.3e-17}, "its_range_among_the_hybrids_in_decades": 0.9, "in_HSE06": {"coupling_eV_per_u½Å": 0.11, "coupling_taken_at": "Be_Si–F_i(-2)", "Sommerfeld_factor_at_300_K": 40.0, "coefficient_at_300_K_cm³_per_s": 3.9e-09, "cross_section_cm²": {"150 K": 5.6e-16, "450 K": 5.6e-16}, "its_activation_energy_near_300_K_eV": 0.01}}, "agreement_between_methods": {"the_level_lies": {"in the gap's upper half": "HSE06, DD-r²SCAN, HISS and r²SCAN"}, "the_lower_barrier_on_the_curves_is": {"the electron's": "HSE06, DD-r²SCAN and HISS"}, "the_electron's_capture_is": {"inverted": "HSE06, DD-r²SCAN, HISS and r²SCAN"}, "the_hole's_capture_is": {"inverted": "HSE06, DD-r²SCAN, HISS and r²SCAN"}, "range_of_λ_among_the_hybrids_as_percent_of_its_mean": 19}, "atoms_in_HSE06": {"orbital_that_takes_the_carrier": "By Löwdin's projections at x = 0.5 and one k-point, which can make like atoms differ, it has 56% on C4 (mostly p) and 5% on C9 (mostly p), and 5% on the half of the atoms that is furthest from the defect.", "bonds_and_near_distances_that_change_most_Å_from_-2_to_-3": ["C4–Be1 2.556 → 1.951", "C3–Be1 1.822 → 1.948", "Si3–F1 1.952 → 1.840", "C2–Be1 1.818 → 1.907", "C1–Be1 1.815 → 1.898", "Si1–C7 1.928 → 1.963"], "columns": "atom | place at x = 0, in Å from the defect's middle | move to x = 1, in Å | moments at x = 0 and 1, in μB | Bader charges likewise", "nearest_atoms": ["F1 | 0.89 -0.31 -0.95 | 0.05 -0.08 -0.09 | 0.02 0.00 | -0.98 -1.00", "Be1 | -0.89 0.31 0.95 | 0.27 0.19 -0.09 | 0.04 0.00 | 1.66 1.65", "C1 | -0.61 0.49 2.74 | 0.00 0.01 0.02 | 0.02 0.00 | -2.89 -2.88", "C2 | -2.15 1.38 0.21 | -0.02 0.02 -0.01 | 0.02 0.00 | -2.89 -2.88", "C3 | -0.69 -1.36 0.27 | 0.02 0.02 -0.01 | 0.01 0.00 | -2.84 -2.82", "Si1 | 0.94 1.37 -1.70 | -0.02 0.00 0.07 | 0.04 0.00 | 2.90 2.87", "Si2 | -0.60 -1.24 -1.62 | 0.01 -0.01 -0.01 | 0.00 0.00 | 2.88 2.87", "Si3 | 2.44 -1.26 -1.67 | 0.00 0.00 0.00 | 0.00 0.00 | 2.87 2.87", "C4 | 1.18 1.60 0.17 | -0.22 -0.13 0.08 | 0.52 0.00 | -2.25 -2.82", "C5 | 2.52 -1.31 0.26 | 0.00 0.00 0.00 | 0.00 0.00 | -2.79 -2.79", "C6 | -0.68 0.55 -2.38 | 0.00 -0.01 0.01 | 0.01 0.00 | -2.81 -2.82", "C7 | 2.54 0.53 -2.38 | 0.00 0.01 0.01 | 0.01 0.00 | -2.83 -2.83", "C8 | 0.92 -2.22 -2.35 | 0.00 -0.03 -0.03 | 0.00 0.00 | -2.83 -2.83", "C9 | 2.48 4.09 0.22 | -0.01 -0.01 0.01 | 0.05 0.00 | -2.83 -2.87"]}, "curves_in_HSE06": {"columns": "x | Q in u½Å | the cell's energy in eV above its own minimum, of Be_Si–F_i(-2) | of Be_Si–F_i(-3). Brackets mark a point that the curve leaves out, as one charge's electrons are changing their state there or before it, and a dash one that wasn't obtained.", "points": ["-1.81 | -3.13 | 2.599 | 4.971", "-1.34 | -2.32 | 1.406 | 3.594", "-0.90 | -1.55 | 0.613 | 2.498", "-0.46 | -0.79 | 0.153 | 1.597", "0.00 | 0.00 | 0.000 | 0.850", "0.25 | 0.43 | 0.042 | 0.522", "0.50 | 0.86 | 0.165 | 0.258", "0.75 | 1.30 | 0.361 | 0.073", "1.00 | 1.73 | (0.616) | 0.000", "1.36 | 2.35 | (0.741) | 0.224", "1.56 | 2.70 | – | 0.656", "1.77 | 3.06 | – | 1.471", "1.95 | 3.37 | – | 2.684"]}, "host_crystal": {"primitive_cell_Å": ["3.0779 0.0000 0.0000", "-1.5390 2.6655 0.0000", "0.0000 0.0000 10.0772"], "supercell_matrix": [[0, 4, 0], [2, -1, -1], [-5, -2, 0]], "nearest_image_Å": 12.3, "means_over_directions_in_r²SCAN": {"optical_permittivity": 6.64, "static_permittivity": 10.0, "mean_longitudinal_optical_phonon_meV": 121}, "masses_of_one_band_and_valley_in_HSE06": {"electron": {"density_of_states": 0.35, "harmonic_mean": 0.34}, "hole": {"density_of_states": 1.6, "harmonic_mean": 0.68}}}, "notes_on_the_results": {"notes_with_values_in_HSE06_unless_they_name_another_method": ["This Be_Si–F_i(-2) lies 0.56 eV above the lowest that was found at that charge, which lies on the hexagonal site of Si. The level between the two charges' lowest states, which needs a change of site, is at 2.37 eV from the valence band's edge.", "Be_Si–F_i(-2) is never the lowest charge (a negative U), by at least 0.44 eV: -1 and -3 are equal at 2.81 eV from the valence band's edge, though their lowest states and its own aren't all on one kind of site.", "In the search for starts this pair at -3 lay above its separated parts at every Fermi level, so there it isn't bound, and would last only while they can't move.", "In HSE06, DD-r²SCAN and r²SCAN the carrier changes its orbital on the defect between the minima. The curves keep to one orbital, so barriers beyond that change are less sure.", "In r²SCAN the level stops moving along the line before it reaches the valence band. An excited state, which an extended curve may follow, or other motions could still take it there, so this doesn't show that holes are captured slowly."]}, "run_times": ["HSE06 relaxation and search for lower electronic states in our DFT code, 4 runs (161 atoms): 26 to 41 s each on one H100.", "HSE06 in our DFT code: both charges' relaxations, the points of both curves, and the searches for lower electronic states (161 atoms): 224 s on one H100.", "HSE06 relaxation of the perfect supercell, and band edges in the primitive cell, in our DFT code (160 atoms): 17 s on one H200.", "HSE06 electron–phonon couplings with the band edges in our DFT code (161 atoms): 157 s on one H100.", "DD-r²SCAN in our DFT code: both charges' relaxations, the points of both curves, and the searches for lower electronic states (161 atoms): 367 s on one H100.", "DD-r²SCAN relaxation of the perfect supercell, and band edges in the primitive cell, in our DFT code (160 atoms): 17 s on one H200.", "HISS in our DFT code: both charges' relaxations, the points of both curves, and the searches for lower electronic states (161 atoms): 286 s on one H100.", "HISS relaxation of the perfect supercell, and band edges in the primitive cell, in our DFT code (160 atoms): 24 s on one H200.", "r²SCAN in our DFT code: both charges' relaxations, the points of both curves, and the searches for lower electronic states (161 atoms): 1,196 s on 32 vCPUs (Intel Xeon 6975P-C).", "r²SCAN relaxation of the perfect supercell, and band edges in the primitive cell, in our DFT code (160 atoms): 28 s on 32 vCPUs (AMD EPYC)."]}